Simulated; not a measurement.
{"property": "hyperfine couplings of a paramagnetic defect, as ESR and ENDOR would see them", "host": "hafnon, HfSiO₄", "formula": "HfSiO4", "defect": "La on a site of Hf next to Si on a site of Hf", "symbol": "La_Hf–Si_Hf", "charge": -2, "spin_S": "1/2", "method": "Every coupling is calculated by DFT, and not measured, in the plane-wave PAW program VASP 6.6.1 (a patched build), with the tensors as in Szász, Hornos, Marsman and Gali (Phys. Rev. B 88, 075202). Each is under its method's name: the screened hybrid HSE06; DD-PBE0, an unscreened hybrid with a share of 1/ε∞ = 0.269 of exact exchange (with ε∞ from r²SCAN in our DFT code); the meta-GGA r²SCAN; or the GGA PBEsol. With less exact exchange a trapped carrier tends to spread further. The cell has 180 sites, on r²SCAN's lattice from our DFT code, with the Γ point alone, a cutoff of 400 eV and the PAW files Hf_sv, La_GW, O and Si_GW. The starting structure and the spin came from an earlier search over sites, shapes and spins, in r²SCAN and HSE06 in our DFT code. HSE06 relaxed it at that spin, aiming at forces under 0.05 eV/Å. Each method was then made self-consistent at that one structure and spin, from HSE06's orbitals. The contact term includes VASP's perturbative term for the core's polarisation at O, which VASP finds with a GGA's potential in every method. It leaves out the frozen core's polarisation at Hf, La and Si. No quadrupole coupling is given for La and Hf, as the field gradient there depends too much on the PAW file or on spin–orbit coupling. The calculation is scalar-relativistic, with no spin–orbit coupling, and so has no g shift and no orbital term. It has no vibrations either. Nuclear spins, moments and abundances are from EasySpin's table, after Stone (IAEA INDC(NDS)-0658 and 0650).", "lab_check": "For nuclei other than transition-metal guests' own, the method passed its check against 73 measured couplings of 45 centres: HSE06's median error in a coupling's size was 7%, with 65 within 30%. DD-PBE0's was 7%, r²SCAN's 10% and PBEsol's 19%. HSE06's median error in 16 measured quadrupole couplings' sizes was 8%, and 58 of 71 centres had the point group of their source's model. Signs weren't checked, and many of the measured values were read from abstracts or from others' tables. Another 8 measured centres have no finished calculation.", "known_error": "In tests in HSE06 on a few centres, the largest coupling of the atom with the most spin changed by up to 7% in a cell twice as large (5 centres, in SiC, AlN, Si₃N₄ and HfO₂), by up to 3% with a higher cutoff and finer grids (9 centres), and by under 1% when relaxed further (10). In the first two of those tests, weaker couplings changed by up to 11% and 6%. All of those were at the Γ point. For five more centres in smaller cells of InGaZnO₄, In₂O₃ and ZnO, three of them at a mean-value point, the higher cutoff and finer grids changed none by over 4%. In narrower gaps the spin reaches further, and the errors are larger: for Se⁺ in Si, in PBEsol, 512 sites on a mesh changed the nearest Si's coupling by about 20%, and a weaker one by over a factor of two. Each PAW file was tested on a few small radicals or free ions, against all-electron X2C in PySCF in the same functional, with the coupling's operator by our own code. Each isotope below has VASP's error in a for the worst test with s-like spin, and for the worst with pure p or d spin, whose a comes from polarisation alone, where there was such a test. Those errors are percentages of the all-electron HSE06 value, and a positive one lies on the side away from zero. With p or d spin, much of r²SCAN's and PBEsol's difference from HSE06 in a is this error in the core's treatment, so b and the atoms' spins compare the functionals more fairly. The field gradients weren't tested in that way. Quadrupole couplings of B, Zn, Ga, Ge and In may be somewhat off. Searching 61 defects again, with three times the random moves, found a lower state at 7 of their 183 stable charges (4%).", "definitions": "Couplings are for H = S·A·I, with the state's whole spin S, and include the sign of the isotope's magnetic moment. The isotropic part a is the contact term. The axial part b is half of the dipolar principal value of largest size, so an axial tensor has a + 2b along its axis and a − b across it. At g = 2, 28.0 MHz splits a line by 1 mT. Vzz is the electric field gradient's principal value of largest size, and η is |Vxx − Vyy|/|Vzz|. In the methods other than HSE06, b and Vzz are from the principal values whose axes lie nearest to HSE06's. An atom's spin is the net spin, in electrons, of all the space that is nearer to it than to any other atom, so a vacancy's is shared among its neighbours. The parts by angular momentum are those within its PAW sphere, which misses much of a diffuse orbital and can take in some of a neighbour's. Places are in Å from the defect's middle. They and the axes are in the Cartesian frame of the primitive cell below. A small v is a vacancy.", "structure_in_HSE06": {"in_words": "One La lies on an 8-fold site of Hf, with 8 O at 2.29 to 2.46 Å. One Si lies 0.56 Å from an 8-fold site of Hf, with 4 O at 1.71 to 2.20 Å. Those two atoms are 3.29 Å apart.", "atoms_as_element_x_y_z_spin": ["La 1.45 0.21 -0.74 0.00", "Si -1.45 -0.21 0.74 0.62", "O 0.14 0.03 1.33 0.04", "O -1.71 -1.90 0.44 0.04", "O -0.94 0.05 -0.94 0.06", "O -1.81 -1.05 2.74 0.06", "O 3.72 0.20 -1.06 0.00", "O 1.41 2.47 -0.33 0.00", "O 1.43 -2.08 -0.33 0.00", "O 1.42 1.48 -2.80 0.00", "O 1.43 -1.10 -2.79 0.00", "O 2.70 0.20 1.37 0.00", "O -1.78 2.35 0.44 0.05", "O -4.06 0.16 1.14 0.06", "O -1.83 1.54 2.93 0.02", "O -3.37 0.17 -1.43 0.01"]}, "spin_on_all_atoms_by_element": {"HSE06": {"Hf": 0.01, "La": 0.0, "O": 0.35, "Si": 0.64}, "DD-PBE0": {"Hf": 0.01, "La": 0.0, "O": 0.35, "Si": 0.64}, "r²SCAN": {"Hf": 0.01, "La": 0.0, "O": 0.34, "Si": 0.64}, "PBEsol": {"Hf": 0.01, "La": 0.0, "O": 0.38, "Si": 0.6}}, "isotopes": {"²⁹Si": {"I": "1/2", "γ/2π_MHz/T": -8.465, "natural_abundance_percent": 4.6832, "tests_on_radicals": {"with s-like spin": {"all_electron_a_in_HSE06_MHz": -416, "VASP's_error_percent": {"HSE06": 1, "r²SCAN": -5, "PBEsol": 2}}, "with pure p spin": {"all_electron_a_in_HSE06_MHz": -145, "VASP's_error_percent": {"HSE06": 3, "r²SCAN": -15, "PBEsol": 8}}, "VASP's_error_in_b_in_HSE06_percent": -1}}, "¹³⁹La": {"I": "7/2", "γ/2π_MHz/T": 6.061, "Q_barn": 0.2, "natural_abundance_percent": 99.91, "tests_on_radicals": {"with pure d spin": "none", "with s-like spin": {"all_electron_a_in_HSE06_MHz": 2920, "VASP's_error_percent": {"HSE06": -8, "r²SCAN": -11, "PBEsol": -17}}, "VASP's_error_in_b_in_HSE06_percent": -2}}, "¹⁷O": {"I": "5/2", "γ/2π_MHz/T": -5.774, "Q_barn": -0.0256, "natural_abundance_percent": 0.038, "tests_on_radicals": {"with s-like spin": {"all_electron_a_in_HSE06_MHz": -275, "VASP's_error_percent": {"HSE06": 3, "r²SCAN": 15, "PBEsol": 6}}, "with pure p spin": {"all_electron_a_in_HSE06_MHz": -58.8, "VASP's_error_percent": {"HSE06": 5, "r²SCAN": 69, "PBEsol": 19}}, "VASP's_error_in_b_in_HSE06_percent": 2}}, "¹⁷⁷Hf": {"I": "7/2", "γ/2π_MHz/T": 1.728, "Q_barn": 3.37, "natural_abundance_percent": 18.6, "tests_on_radicals": {"with pure d spin": "none", "with s-like spin": {"all_electron_a_in_HSE06_MHz": 511, "VASP's_error_percent": {"HSE06": 10, "r²SCAN": 10, "PBEsol": 12}}, "VASP's_error_in_b_in_HSE06_percent": -7}}}, "about_the_shells": "No symmetry was imposed on the runs. The approximate point group has those of the crystal's operations that keep the nearby atoms within 0.07 Å (0.2 Å in a flexible network, if its bonds match), and the main spins and their couplings within 15%, in HSE06 or on a mesh if one was run. Spins and tensors are averaged over it, since the supercell and its k-point often have less symmetry than the defect. Where they split like nuclei by more than that, the group found is too low. A shell is the nuclei of one element that lie about as far from the defect's middle and whose principal values match within about 5% of the largest, by symmetry or by chance. Its values are their mean, and its place, neighbours and axis are those of one of them. Only the defect's own atoms, those with the most spin and the most strongly coupled are given, and none that lies nearly as close to the defect's image in the next cell. The values are for one frozen structure, whose spin can be gathered on fewer atoms than ESR finds. A real centre that hops or tunnels between like distortions shows their average, and one on another of the host's sites may differ.", "approximate_point_group": "C1", "shells": [{"nucleus": "²⁹Si", "count": 1, "role": "the defect's own and the one with the most spin in HSE06", "place_Å": "-1.45 -0.21 0.74", "neighbours": "3 O at 1.71 to 1.77 Å", "spin_on_each_atom": {"HSE06": 0.618, "DD-PBE0": 0.62, "r²SCAN": 0.623, "PBEsol": 0.579}, "spin_in_its_sphere_in_HSE06": {"s": 0.258, "p": 0.152, "d": 0.004}, "isotropic_a_MHz": {"HSE06": -2477, "DD-PBE0": -2490, "r²SCAN": -2451, "PBEsol": -2349}, "axial_b_MHz": {"HSE06": -51.6, "DD-PBE0": -52.0, "r²SCAN": -51.8, "PBEsol": -45.4}, "principal_values_in_HSE06_MHz": [-2580, -2426, -2425], "axis_of_b_in_HSE06": "0.76 -0.58 -0.29"}, {"nucleus": "¹³⁹La", "count": 1, "role": "the defect's own", "place_Å": "1.45 0.21 -0.74", "from_the_nearest_atom_with_the_most_spin_Å": 3.29, "neighbours": "8 O at 2.29 to 2.46 Å", "spin_on_each_atom": {"HSE06": 0.002, "DD-PBE0": 0.001, "r²SCAN": 0.002, "PBEsol": 0.004}, "spin_in_its_sphere_in_HSE06": {"f": 0.001}, "isotropic_a_MHz": {"HSE06": 5.82, "DD-PBE0": 5.64, "r²SCAN": 6.84, "PBEsol": 8.4}, "axial_b_MHz": {"HSE06": 0.77, "DD-PBE0": 0.76, "r²SCAN": 0.84, "PBEsol": 0.99}, "principal_values_in_HSE06_MHz": [7.37, 5.31, 4.78], "axis_of_b_in_HSE06": "0.97 0.20 -0.11"}, {"nucleus": "¹⁷O", "count": 1, "place_Å": "-4.06 0.16 1.14", "from_the_nearest_atom_with_the_most_spin_Å": 2.66, "neighbours": "1 Si at 1.59 Å and 1 Hf at 2.09 Å", "spin_on_each_atom": {"HSE06": 0.061, "DD-PBE0": 0.061, "r²SCAN": 0.061, "PBEsol": 0.065}, "spin_in_its_sphere_in_HSE06": {"s": 0.009, "p": 0.03}, "isotropic_a_MHz": {"HSE06": -80.6, "DD-PBE0": -81.0, "r²SCAN": -86.6, "PBEsol": -79.1}, "core's_part_of_a_in_HSE06_MHz": 3.66, "axial_b_MHz": {"HSE06": -6.17, "DD-PBE0": -6.19, "r²SCAN": -6.31, "PBEsol": -6.46}, "principal_values_in_HSE06_MHz": [-92.9, -74.5, -74.4], "axis_of_b_in_HSE06": "1.00 -0.04 -0.06", "quadrupole_coupling_eQVzz/h_MHz": {"HSE06": -2.64, "DD-PBE0": -2.65, "r²SCAN": -2.51, "PBEsol": -2.37}, "η_in_HSE06": 0.44}, {"nucleus": "¹⁷O", "count": 1, "place_Å": "0.14 0.03 1.33", "from_the_nearest_atom_with_the_most_spin_Å": 1.71, "neighbours": "2 Si at 1.64 to 1.71 Å and 1 La at 2.46 Å", "spin_on_each_atom": {"HSE06": 0.038, "DD-PBE0": 0.038, "r²SCAN": 0.036, "PBEsol": 0.039}, "spin_in_its_sphere_in_HSE06": {"s": 0.006, "p": 0.025}, "isotropic_a_MHz": {"HSE06": -59.4, "DD-PBE0": -59.4, "r²SCAN": -58.9, "PBEsol": -60.8}, "core's_part_of_a_in_HSE06_MHz": 3.45, "axial_b_MHz": {"HSE06": -5.92, "DD-PBE0": -5.94, "r²SCAN": -5.75, "PBEsol": -5.66}, "principal_values_in_HSE06_MHz": [-71.3, -53.7, -53.3], "axis_of_b_in_HSE06": "0.98 -0.21 -0.04", "quadrupole_coupling_eQVzz/h_MHz": {"HSE06": -6.06, "DD-PBE0": -6.07, "r²SCAN": -5.89, "PBEsol": -5.69}, "η_in_HSE06": 0.06}, {"nucleus": "¹⁷O", "count": 1, "place_Å": "-1.78 2.35 0.44", "from_the_nearest_atom_with_the_most_spin_Å": 2.6, "neighbours": "1 Si at 1.60 Å and 1 Hf at 2.10 Å", "spin_on_each_atom": {"HSE06": 0.045, "DD-PBE0": 0.045, "r²SCAN": 0.045, "PBEsol": 0.048}, "spin_in_its_sphere_in_HSE06": {"s": 0.006, "p": 0.021}, "isotropic_a_MHz": {"HSE06": -57.6, "DD-PBE0": -57.9, "r²SCAN": -62.1, "PBEsol": -56.1}, "core's_part_of_a_in_HSE06_MHz": 2.65, "axial_b_MHz": {"HSE06": -4.59, "DD-PBE0": -4.6, "r²SCAN": -4.68, "PBEsol": -4.78}, "principal_values_in_HSE06_MHz": [-66.8, -53.1, -53.0], "axis_of_b_in_HSE06": "0.04 1.00 -0.08", "quadrupole_coupling_eQVzz/h_MHz": {"HSE06": -2.66, "DD-PBE0": -2.67, "r²SCAN": -2.52, "PBEsol": -2.4}, "η_in_HSE06": 0.49}, {"nucleus": "¹⁷O", "count": 1, "place_Å": "-0.94 0.05 -0.94", "from_the_nearest_atom_with_the_most_spin_Å": 1.77, "neighbours": "2 Si at 1.64 to 1.77 Å and 1 La at 2.41 Å", "spin_on_each_atom": {"HSE06": 0.056, "DD-PBE0": 0.055, "r²SCAN": 0.053, "PBEsol": 0.056}, "spin_in_its_sphere_in_HSE06": {"s": 0.005, "p": 0.039}, "isotropic_a_MHz": {"HSE06": -46.0, "DD-PBE0": -46.2, "r²SCAN": -47.1, "PBEsol": -43.9}, "core's_part_of_a_in_HSE06_MHz": 6.39, "axial_b_MHz": {"HSE06": -8.99, "DD-PBE0": -9.01, "r²SCAN": -8.69, "PBEsol": -8.45}, "principal_values_in_HSE06_MHz": [-64.0, -37.2, -36.9], "axis_of_b_in_HSE06": "-0.58 0.17 0.80", "quadrupole_coupling_eQVzz/h_MHz": {"HSE06": -5.05, "DD-PBE0": -5.06, "r²SCAN": -4.9, "PBEsol": -4.76}, "η_in_HSE06": 0.41}, {"nucleus": "¹⁷O", "count": 1, "place_Å": "-1.81 -1.05 2.74", "from_the_nearest_atom_with_the_most_spin_Å": 2.2, "neighbours": "1 Si at 1.63 Å and 1 Hf at 2.09 Å", "spin_on_each_atom": {"HSE06": 0.056, "DD-PBE0": 0.056, "r²SCAN": 0.054, "PBEsol": 0.057}, "spin_in_its_sphere_in_HSE06": {"s": 0.005, "p": 0.038}, "isotropic_a_MHz": {"HSE06": -43.5, "DD-PBE0": -43.7, "r²SCAN": -46.8, "PBEsol": -39.7}, "core's_part_of_a_in_HSE06_MHz": 6.04, "axial_b_MHz": {"HSE06": -8.31, "DD-PBE0": -8.32, "r²SCAN": -8.12, "PBEsol": -7.94}, "principal_values_in_HSE06_MHz": [-60.1, -35.2, -35.1], "axis_of_b_in_HSE06": "0.06 -0.53 0.84", "quadrupole_coupling_eQVzz/h_MHz": {"HSE06": 3.2, "DD-PBE0": 3.19, "r²SCAN": 2.99, "PBEsol": 2.96}, "η_in_HSE06": 1.0}, {"nucleus": "¹⁷⁷Hf", "count": 1, "place_Å": "-1.84 3.41 2.25", "from_the_nearest_atom_with_the_most_spin_Å": 3.94, "neighbours": "8 O at 2.00 to 2.36 Å", "spin_on_each_atom": {"HSE06": 0.002, "DD-PBE0": 0.002, "r²SCAN": 0.002, "PBEsol": 0.003}, "spin_in_its_sphere_in_HSE06": {"d": 0.002}, "isotropic_a_MHz": {"HSE06": -1.53, "DD-PBE0": -1.55, "r²SCAN": -1.93, "PBEsol": -1.24}, "axial_b_MHz": {"HSE06": -0.08, "DD-PBE0": -0.08, "r²SCAN": -0.08, "PBEsol": -0.12}, "principal_values_in_HSE06_MHz": [-1.68, -1.51, -1.39], "axis_of_b_in_HSE06": "1.00 -0.06 0.06"}], "agreement_between_methods": {"about": "Each is against HSE06. The overlap is 1 − Σ|s − s′|/Σ(|s| + |s′|) over all atoms, and is 1 where their spins are the same. The counts and the mean are over the shells above that have a principal value of 5 MHz or more in HSE06, and the mean is of the changes' sizes, in the principal value whose axis lies nearest to that of HSE06's largest. DD-PBE0 has nearly HSE06's share of exact exchange in this host, so their agreement is little test.", "DD-PBE0": {"overlap_of_the_atoms'_spins": 1.0, "shells_with_the_same_sign_of_a": "7 of 7", "same_strongest_shell": true, "mean_change_in_the_largest_principal_value_percent": 1}, "r²SCAN": {"overlap_of_the_atoms'_spins": 0.99, "shells_with_the_same_sign_of_a": "7 of 7", "same_strongest_shell": true, "mean_change_in_the_largest_principal_value_percent": 5}, "PBEsol": {"overlap_of_the_atoms'_spins": 0.96, "shells_with_the_same_sign_of_a": "7 of 7", "same_strongest_shell": true, "mean_change_in_the_largest_principal_value_percent": 9}}, "host_crystal": {"space_group": "I4_1/amd", "primitive_cell_Å": ["3.2906 3.2906 2.9854", "-3.2906 -3.2906 2.9854", "3.2906 -3.2906 -2.9854"], "supercell_matrix": [[3, 1, 1], [-1, 0, 2], [-2, -3, -2]], "nearest_image_Å": 13.7}, "run_times": ["a rough start in PBEsol or PBEsol+U, an HSE06 relaxation, and the couplings in HSE06 and then in the three other methods, in VASP (180 atoms): 16,062 s on 16 vCPUs (AMD EPYC)."]}